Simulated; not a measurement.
{"formula": "V5Mo4Cr", "space_group": "P4/mmm", "property": "orbital make-up of the electronic states", "method": {"name": "r²SCAN, with Löwdin's projections of the states", "program": "our DFT code", "known_error": "In our tests on 61 crystals, our DFT code and VASP agreed within 0.05 eV on a centre and 1 point on a share nine times in ten, but another choice of orbitals often changes a share by 10 to 60% of itself, and typically moves a centre by 0.1 eV, or by 0.3 for an early metal's d and 0.7 for a metal's p."}, "notes": ["Our DFT code projects the states on free atoms' orbitals, made orthogonal by Löwdin's method, and our own script averages over energy, so counts and shares are approximate.", "A shell's centre is the mean energy of the middle 80% of its filled states, over all its element's atoms, and its marks are the means around their 10% and 90% points. Its count includes its share of the bonds, so a formally empty shell has one too.", "Energies are from the Fermi level, and states are counted down to −17 eV. A shell may have gaps between its marks, so its centre is a mean and needn't be a level. Weight in a distant band can pull a mark far out, and the centre too.", "Densities of states are of both spins, and are converged to about 5%, except beside narrow peaks and in dips. Those at the Fermi level are averaged over about 0.1 eV, so beside a steep edge they take in its tail.", "The rest of the states lies in shells that aren't named, such as most elements' outer s, or in no orbital, as between the atoms. Most metals' empty p shells aren't projected on, so their neighbours' counts and shares take in part of that weight.", "The remaining notes are on the crystal's structure and ground state.", "r²SCAN puts the magnetic metals Cr, Fe and Co too low in energy beside many of their compounds, so one that has been made can seem unstable, most of all where that element is among its competing phases.", "r²SCAN can give a metal moments that are too large, or that the real one lacks, and can choose the wrong order."], "caution": "The crystal's structure or ground state is in some doubt; see the notes after the results.", "structure": {"cell": {"a": 3.038, "c": 15.187}, "sites": [["V", "1a", 0, 0, 0], ["V", "2g", 0, 0, 0.2024], ["V", "2g", 0, 0, 0.4041], ["Mo", "2h", 0.5, 0.5, 0.1011], ["Mo", "2h", 0.5, 0.5, 0.3033], ["Cr", "1d", 0.5, 0.5, 0.5]], "relaxed_in": "r²SCAN", "starting_structure": "a calculated one from the Alexandria database"}, "values": {"filled_shells": {"V 3d": {"electrons_per_atom": 3.9, "centre_eV": -1.6, "lower_mark_eV": -3.4, "upper_mark_eV": -0.3}, "Mo 4d": {"electrons_per_atom": 5.4, "centre_eV": -2.17, "lower_mark_eV": -3.8, "upper_mark_eV": -0.6}, "Cr 3d": {"electrons_per_atom": 5.2, "centre_eV": -1.6, "lower_mark_eV": -3.1, "upper_mark_eV": -0.5}}, "states_at_the_fermi_level_per_eV_per_atom": 0.75, "mean_states_per_eV_per_atom_in_ranges_from_the_fermi_level": {"−1.5 to 0 eV": 1.44, "−0.3 to 0 eV": 1.05, "0 to 0.3 eV": 0.61, "0 to 1.5 eV": 0.6}, "shares_at_the_fermi_level_percent": {"V 3d": 47, "Mo 4d": 25, "Cr 3d": 9, "the rest": 19}, "states_at_the_fermi_level_per_eV_per_atom_of_its_element": {"V 3d": 0.71, "Mo 4d": 0.47, "Cr 3d": 0.68}}, "ground_state": {"method": "r²SCAN", "program": "our DFT code", "energy_above_hull_meV_per_atom": 28, "magnetic_order": "ferrimagnetic", "kind_of_order_is_decided_in_this_method": false}, "notes_on_the_results": {"notes": ["Within 1.5 eV of the Fermi level the density of states, per eV and atom and averaged over about 0.1 eV, is highest (1.72) at −0.55 eV. Within 1.5 eV of the Fermi level it is lowest (0.38) at +0.55 eV.", "The remaining notes are on the crystal's structure and ground state.", "The magnetic order is undecided, since the lowest states are too close to rank with confidence."]}, "run_times": {"this_property": ["Our DFT code, r²SCAN single point with density of states (10 atoms, 432 k-points, 2,420-point k-mesh for the density of states, spin-polarised): 55 s on 16 vCPUs (AMD EPYC)."]}}